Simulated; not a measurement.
{"formula": "ScPuO3", "space_group": "Pnma", "property": "magnetic ground state among collinear orders", "method": {"name": "r²SCAN+U (U = 1 eV on Pu)", "program": "dft", "known_error": "Our tests don't give its error for the magnetic order of a compound of Np or Pu, and it can choose the wrong order, or give one to a crystal that really has none."}, "notes": ["The moments are spins alone, and a site's is that within a sphere whose radius is about 0.4 of its atom's shortest bond.", "The values with spin–orbit coupling rest on a further run, with no atom moved and the spins started along c. All the others leave it out. A small change in an actinide's spin doesn't show that the coupling matters little.", "The moments on plutonium are the spins alone, without the orbital moment, which opposes the spin and is usually as large or larger. The real moments on plutonium, and their order, may be quite different, or they may vanish. With five 5f electrons plutonium's real moment is about 1 μB at most, and with six it is zero, so a larger spin here doesn't mean a larger real moment.", "With spin–orbit coupling a gap in r²SCAN+U is usually too narrow, so it needn't be nearer the real one than the gap without."], "caution": "Some of these results are doubtful; see the notes after them.", "values": {"magnetic_order": "antiferromagnetic", "kind_of_order_is_decided_in_this_method": true, "net_moment_μB_per_formula_unit": 0.0, "site_moments_μB": {"Pu": [4.38, -4.38]}, "with_spin_orbit": {"sizes_of_spin_moments_μB": {"Pu": 4.21}}, "without_it_on_the_same_k_points": {"sizes_of_spin_moments_μB": {"Pu": 4.38}}, "list_of_orders": [{"order": "the ground state's order (spins opposed in all of the Pu–Pu pairs at 3.96 Å, all at 4.02 Å, none at 5.40 Å and none at 5.79 Å)", "energy_meV_per_magnetic_atom": -1.7}, {"order": "spins opposed in all of the Pu–Pu pairs at 3.96 Å, half at 4.02 Å, half at 5.40 Å and none at 5.79 Å", "energy_meV_per_magnetic_atom": -1.1}, {"order": "spins opposed in none of the Pu–Pu pairs at 3.96 Å, half at 4.02 Å, half at 5.40 Å and none at 5.79 Å", "energy_meV_per_magnetic_atom": -0.5}, {"order": "spins opposed in half of the Pu–Pu pairs at 3.96 Å, half at 4.02 Å, half at 5.40 Å and none at 5.79 Å", "energy_meV_per_magnetic_atom": -0.4}, {"order": "spins opposed in all of the Pu–Pu pairs at 3.96 Å, none at 4.02 Å, all at 5.40 Å and none at 5.79 Å", "energy_meV_per_magnetic_atom": -0.4}, {"order": "parallel spins", "energy_meV_per_magnetic_atom": 0}]}, "structure": {"cell": {"a": 5.788, "b": 7.963, "c": 5.612}, "sites": [["Sc", "4a", 0, 0, 0], ["Pu", "4c", 0.0493, 0.25, 0.491], ["O", "4c", 0.4622, 0.25, 0.6044], ["O", "8d", 0.1925, 0.5517, 0.6915]], "relaxed_in": "r²SCAN+U (U = 1 eV on Pu)", "starting_structure": "a calculated one from the Open Quantum Materials Database"}, "ground_state": {"method": "r²SCAN+U", "program": "dft", "energy_above_hull_meV_per_atom": 0}, "notes_on_the_results": {"notes": ["By their coarse meshes of k-points, the list's energies can be several meV off.", "Spins are opposed in all of the Pu–Pu pairs at 3.96 Å and in all at 4.02 Å. The spins form alternating (110) layers, 2.3 Å apart. The pairs that O bridges at over 140° are Pu–O–Pu at 5.40 Å (155°), all parallel.", "This is the lowest state found from 14 collinear starts. The list's distances and energies, per Pu, are from rougher runs with fewer k-points, on the structure relaxed from parallel spins. With the full k-points, and relaxed only where that promised a gain, this state lies 1.7 meV per Pu below parallel spins. Relaxing this order promised next to no gain, so its structure is the one to which the parallel start relaxed. The list leaves out further states, from −0.2 up.", "The electrons with a U may settle in several states, and this is the lowest that a search found in this cell."]}}